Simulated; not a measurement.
{"formula": "Fe3PtSb8", "space_group": "P2/m", "property": "magnetic ground state among collinear orders", "method": {"name": "r²SCAN", "program": "dft", "known_error": "On metals of V to Ni other than oxides and halides in our tests, it told rightly whether a magnet has a net moment or is an antiferromagnet in 82 of 96, made strong magnets' net moments 14% too large on average, and gave moments to 13 of 22 that have no magnetic order. Its competing phases and elements may have used any of our builds. Put on one zero, their energies agreed within 0.13 meV per atom in nine of ten, but about one magnetic run in fifty ended in another state."}, "notes": ["The moments are spins alone, and a site's is that within a sphere whose radius is about 0.4 of its atom's shortest bond.", "A label such as Fe1 counts that element's sites, in the structure's order.", "The values with spin–orbit coupling rest on a further run, with no atom moved and the spins started along c. All the others leave it out.", "r²SCAN puts the magnetic metals Cr, Fe and Co too low in energy beside many of their compounds, so one that has been made can seem unstable, most of all where that element is among its competing phases.", "Plain r²SCAN's moments in the antiferromagnetic metals that we tested were about right where the measured ones are large, but 1 to 2 μB too high where those are about 2 μB or less. Plain r²SCAN also gives moments, small or large, to many metals that have no magnetic order."], "caution": "Some of these results are doubtful; see the notes after them.", "values": {"magnetic_order": "antiferromagnetic", "kind_of_order_is_decided_in_this_method": false, "net_moment_μB_per_formula_unit": 0.0, "site_moments_μB": {"Fe1": [2.09, -2.09], "Fe2": [1.46, -1.46], "Sb3": [0.07, -0.07]}, "with_spin_orbit": {"sizes_of_spin_moments_μB": {"Fe": {"from": 1.47, "to": 2.09}}}, "without_it_on_the_same_k_points": {"sizes_of_spin_moments_μB": {"Fe": {"from": 1.47, "to": 2.09}}}, "list_of_orders": [{"order": "the ground state's order (spins opposed in none of the Fe1–Fe1 pairs at 3.51 Å, none of the Fe1–Fe2 pairs at 4.63 Å, all at 4.66 Å and all of the Fe2–Fe2 pairs at 6.56 Å)", "energy_meV_per_magnetic_atom": -17.3}, {"order": "spins opposed in none of the Fe1–Fe1 pairs at 3.51 Å, half of the Fe1–Fe2 pairs at 4.63 Å, half at 4.66 Å and all of the Fe2–Fe2 pairs at 6.56 Å", "energy_meV_per_magnetic_atom": -16.7}, {"order": "spins opposed in none of the Fe1–Fe1 pairs at 3.51 Å, none of the Fe1–Fe2 pairs at 4.63 Å, all at 4.66 Å and none of the Fe2–Fe2 pairs at 6.56 Å", "energy_meV_per_magnetic_atom": -15.8}, {"order": "parallel spins", "energy_meV_per_magnetic_atom": 0}, {"order": "spins opposed in all of the Fe1–Fe1 pairs at 3.51 Å, half of the Fe1–Fe2 pairs at 4.63 Å, half at 4.66 Å and all of the Fe2–Fe2 pairs at 6.56 Å", "energy_meV_per_magnetic_atom": 28}]}, "structure": {"cell": {"a": 5.6, "b": 3.559, "c": 13.079, "beta": 89.72}, "sites": [["Fe", "1a", 0, 0, 0], ["Fe", "2n", 0.4998, 0.5, 0.7509], ["Pt", "1c", 0, 0, 0.5], ["Sb", "2m", 0.2023, 0, 0.6863], ["Sb", "2m", 0.2065, 0, 0.1794], ["Sb", "2n", 0.3029, 0.5, 0.9282], ["Sb", "2n", 0.3137, 0.5, 0.4254]], "relaxed_in": "r²SCAN", "starting_structure": "a calculated one, made by putting other elements into a structure from the Materials Project or the Crystallography Open Database and relaxing it with the learned potential PET-OMat"}, "ground_state": {"method": "r²SCAN", "program": "dft", "energy_above_hull_meV_per_atom": 71}, "notes_on_the_results": {"notes": ["By their coarse meshes of k-points, the list's energies can be several meV off.", "The magnetic order is undecided, since the lowest states are too close to rank with confidence. One of them has a net moment of 1.7 μB per formula unit, and the values are for another. Spins are parallel out to 4.64 Å, and opposed in all of the Fe1–Fe2 pairs at 4.66 Å and in all of the Fe1–Fe1 pairs at 5.60 Å. The spins form alternating (102) layers, 4.3 Å apart.", "This is the lowest state found from 23 collinear starts. The list's distances and energies, per Fe, are from rougher runs with fewer k-points, on the structure relaxed from parallel spins. With the two compared states relaxed and with the full k-points, this state lies 22 meV per Fe below parallel spins. The list leaves out further states, from −6.6 up."]}}